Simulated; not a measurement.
{"material": "amorphous Zr₂Al₂O₇", "defect": "P in place of Al", "method": "These results are calculated by density functional theory, in the hybrid HSE06 unless a key names another functional. The film is modelled by 6 periodic cells, with no surface, which were chosen from 8 for a low energy and a wide gap. First the learned potential PET-MAD-S 1.6 quenched them from the melt at about 60 K/ps, with springs to keep hot anions from pairing. r²SCAN then aged each by keeping whichever of over 100 local disturbances lowered it, and r²SCAN+rVV10 relaxed it to zero stress. Plain r²SCAN then relaxed its atoms once more. Each site is a random Al atom of a cell. The film only relaxes about the defect, and isn't melted or annealed with it, so an impurity that was there during growth may be bonded otherwise. Our plane-wave PAW DFT code relaxed each charge at fixed volume and spin, first in r²SCAN (500 eV) from distorted starts and from the neighbouring charges' structures, and then in HSE06 (450 eV) from the best of those, at Γ. Spin–orbit coupling and zero-point motion are left out. Charged cells have Kumagai and Oba's correction, and vertical levels that of Gake et al., both in our own code, with the film's dielectric constants from perturbation theory in r²SCAN, at Γ in one to three of its cells.", "known_error": "In our tests, mostly on vacancies, H and main-group guests in oxides and nitrides, a site's thermodynamic level in HSE06 moved by 0.05 eV in VASP at the same structures (root mean square), by 0.2 in a cell four times as large, and by 0.2 with 60% more starts, which moved a mean of six sites by 0.1. Most hardly moved, and a few by 1 eV or more. Those starts moved HSE06's vertical levels by 0.4 eV, and formation energies in both HSE06 and r²SCAN by 0.2, apart from two sites in Si₃N₄. Where we compared them, HSE06's gaps of such cells lay from about 1.5 eV under measured ones (SiO₂ and AlN) to about 1 over (Nb₂O₅), so whether a level near an edge is in a real film's gap isn't settled.", "check_against_measurements": "In HSE06, eleven vertical levels in amorphous oxides were 0.9 eV from measured absorption, photoemission and detrapping energies (root mean square), which misses our bar of 0.6, though an absorption also has the attraction that these leave out. The error in a change was 1.2 eV, against 2.1 for predicting none. HSE06's thermodynamic levels in two silicate glasses failed against redox potentials in melts: under 80% of pairs were in order, and changes were worse than predicting none. A melt compensates each charge and these cells don't, and the errors follow the defect's charge, by about 1 eV for each unit.", "definitions": "A level is the Fermi level at which two relaxed charges are equal in energy, whatever barrier lies between them. A vertical level keeps the atoms of its first charge, and has no attraction between electron and hole. Each method's edges are its own highest filled and lowest empty levels of the same cell with nothing added. They can be tail states, and they and the film's own traps can lie on the miscoordinated atoms that a fast quench leaves. U is the level at which a charge gains an electron less that at which it loses one. It is given only at sites where every carrier is on or beside the defect, and the spin on the P changes in both steps with no bond between anions made or broken, so its mean needn't be the difference of the mean levels. A carrier counts as spread if under about half of it lies in a sphere of 15 atoms' volume. So small a cell can't hold a shallow, hydrogen-like state. A state with no unpaired electron is spin-restricted. Each method has its own state of each charge, which is the lowest that it found, except that one with a spread carrier has to be 0.7 eV lower to count, and one with a carrier trapped elsewhere 0.5 eV. Charges that weren't tried can be lower, as the film itself can trap further carriers. A bond is any contact within 0.45 Å of the covalent radii's sum that no third atom bridges at over 80°. Formation energies have the Fermi level at the method's own valence edge, and exchange atoms with black P and fcc Al. They leave out what the glass itself gained, where undoing the defect shows a gain. If the P held all the change, its formal valence would be the charge plus 3. An atom's spin or share is that in its Voronoi cell.", "charges_tried": ["+2", "+1", "0", "−1"], "site": "6 of 6", "place_angstrom": [3.94, 6.44, 6.28], "bonds_of_the_Al_that_was_there_in_r2scan": "O at 1.83, O at 1.86, O at 1.86, O at 1.86, O at 1.94 Å", "the_host_cells_atoms_by_number_of_bonds_in_r2scan": {"Al": {"4": 12, "5": 7, "6": 1}, "O": {"2": 2, "3": 62, "4": 5, "5": 1}, "Zr": {"5": 2, "6": 11, "7": 6, "8": 1}}, "structure_before_relaxing_made_from_the_r2scan_host": {"lattice_angstrom": [[11.048, -0.117, -0.36], [-0.117, 11.041, 0.111], [-0.36, 0.111, 11.042]], "positions_angstrom": {"Al1": [9.02, 8.22, 4.74], "Al2": [2.65, 10.62, 2.35], "Al3": [5.67, 11.03, 6.75], "Al4": [9.62, 8.71, 8.34], "Al5": [8.91, 4.61, 0.63], "Al6": [7.13, 10.67, 3.68], "Al7": [0.46, 10.47, 6.82], "Al8": [2.37, 8.99, 0.42], "Al9": [9.7, 0.18, 9.19], "Al10": [9.42, 9.19, 0.56], "Al11": [5.94, 4.72, 7.82], "Al12": [8.61, 5.56, 3.72], "Al13": [2.95, 0.6, 6.79], "Al14": [5.96, 3.73, -0.02], "Al15": [3.17, 3.67, 6.39], "Al16": [4.29, 1.49, 4.34], "Al17": [1.43, 1.29, 10.84], "Al18": [8.94, 4.15, 6.28], "Al19": [6.25, 3.6, 3.49], "O20": [9.26, 1.82, 7.86], "O21": [4.35, 4.64, -0.03], "O22": [7.74, 8.59, 0.64], "O23": [0.22, 1.42, 3.34], "O24": [2.82, 5.28, 5.41], "O25": [0.23, 1.05, 9.61], "O26": [1.49, 5.88, 9.6], "O27": [1.78, 10.68, 0.77], "O28": [10.72, 8.59, 4.51], "O29": [8.55, 9.6, 3.78], "O30": [1.68, 7.55, 1.0], "O31": [3.62, 2.22, 7.44], "O32": [5.72, 3.59, 1.79], "O33": [7.41, 3.96, 7.15], "O34": [0.45, 3.9, 3.93], "O35": [10.13, 4.37, 7.55], "O36": [9.65, 5.37, 5.15], "O37": [1.59, 2.4, 1.07], "O38": [5.91, 9.32, 3.54], "O39": [2.02, 10.0, 6.14], "O40": [4.87, 10.57, 10.47], "O41": [3.09, 2.7, 4.82], "O42": [5.23, 8.0, 10.44], "O43": [5.68, 3.58, 9.15], "O44": [5.26, 7.21, 1.98], "O45": [4.41, 4.82, 7.06], "O46": [6.75, -0.06, 1.81], "O47": [1.39, 3.78, 6.79], "O48": [5.86, 2.08, 4.12], "O49": [8.96, 2.95, 1.48], "O50": [6.36, 1.15, 7.88], "O51": [6.65, 2.02, -0.24], "O52": [7.15, 5.06, 0.29], "O53": [8.7, 8.13, 6.46], "O54": [7.9, 3.97, 3.88], "O55": [1.0, 6.65, 3.8], "O56": [8.74, 3.92, 9.99], "O57": [5.43, 5.19, 3.74], "O58": [5.74, 6.82, 6.0], "O59": [4.36, 0.34, 5.65], "O60": [9.51, 10.76, 1.37], "O61": [3.49, 7.51, 7.73], "O62": [1.48, 9.86, 3.4], "O63": [1.16, 7.09, 6.46], "O64": [2.97, 2.02, 10.27], "O65": [9.52, 2.61, 5.52], "O66": [2.39, 8.85, 9.79], "O67": [6.97, 10.97, 5.52], "O68": [7.81, 7.06, 4.05], "O69": [10.34, 8.38, 1.8], "O70": [2.74, 4.47, 2.14], "O71": [0.64, 3.54, 9.71], "O72": [1.23, 1.02, 7.15], "O73": [7.97, 8.18, 8.98], "O74": [3.69, 7.66, 4.8], "O75": [0.21, 9.27, 8.04], "O76": [6.46, 6.23, 8.55], "O77": [0.48, 5.0, 0.7], "O78": [8.52, 1.05, 3.35], "O79": [5.72, 9.39, 7.47], "O80": [10.39, -0.08, 5.23], "O81": [10.4, 7.07, 8.55], "O82": [3.71, 9.41, 1.6], "O83": [3.69, 10.89, 8.27], "O84": [8.41, 0.96, 10.11], "O85": [9.07, 6.34, 10.84], "O86": [3.33, 1.05, 2.92], "O87": [9.8, 9.58, 10.03], "O88": [9.45, 5.4, 2.22], "O89": [9.04, 10.43, 7.76], "Zr90": [1.86, 2.72, 3.06], "Zr91": [5.63, 7.43, 3.99], "Zr92": [5.73, 9.27, 1.1], "Zr93": [1.75, 8.39, 4.85], "Zr94": [8.14, 1.14, 1.0], "Zr95": [4.26, 9.05, 9.01], "Zr96": [6.95, 7.81, 7.28], "Zr97": [9.71, 2.69, 3.41], "Zr98": [2.29, 4.18, 0.01], "Zr99": [0.23, 2.64, 8.04], "Zr100": [0.19, 6.7, 1.95], "Zr101": [4.57, 1.44, 9.24], "Zr102": [10.38, 5.26, 9.42], "Zr103": [4.54, 5.3, 1.92], "Zr104": [7.62, 2.53, 8.98], "Zr105": [0.82, 5.32, 5.46], "Zr106": [10.43, 10.3, 3.2], "Zr107": [8.82, 0.69, 6.12], "Zr108": [1.4, 7.54, 8.45], "Zr109": [7.1, 7.05, 10.41], "P110": [3.94, 6.44, 6.28]}}, "gap_in_hse06_ev": 5.43, "gap_in_r2scan_ev": 4.22, "levels": [{"charges": "+2/+1", "above_valence_edge_in_hse06_ev": 4.08, "below_conduction_edge_in_hse06_ev": 1.36, "above_valence_edge_in_r2scan_ev": 3.19, "notes_on_hse06": ["Here a carrier lies mainly on the film's atoms beyond the defect's first neighbours at charge +1, in a trap that the film has anyway or that the defect made."]}, {"charges": "+1/0", "above_valence_edge_in_hse06_ev": 3.43, "below_conduction_edge_in_hse06_ev": 2.01, "above_valence_edge_in_r2scan_ev": 2.43, "notes_on_hse06": ["Here a carrier lies mainly on the film's atoms beyond the defect's first neighbours at charge +1, in a trap that the film has anyway or that the defect made."]}, {"charges": "0/−1", "above_valence_edge_in_hse06_ev": 4.15, "below_conduction_edge_in_hse06_ev": 1.29, "above_valence_edge_in_r2scan_ev": 3.28, "notes_on_hse06": ["Here the spin changes on the atoms beside the P, and hardly on the P itself."]}, {"charges": "+2/0", "above_valence_edge_in_hse06_ev": 3.75, "below_conduction_edge_in_hse06_ev": 1.68, "above_valence_edge_in_r2scan_ev": 2.81}], "vertical_levels": [{"from_charge": "0", "to_charge": "+1", "above_valence_edge_in_hse06_ev": -0.02, "below_conduction_edge_in_hse06_ev": 5.45, "notes_on_hse06": ["Here it lies within the valence band."]}, {"from_charge": "−1", "to_charge": "0", "above_valence_edge_in_hse06_ev": 2.98, "below_conduction_edge_in_hse06_ev": 2.45}], "states_in_hse06": [{"charge": "+2", "unpaired_electrons": 0, "lowest_of_the_charges_tried_at_fermi_levels": "below 3.75 eV", "formation_energy_in_r2scan_ev": -0.86, "correction_included_in_hse06_ev": 0.51, "bonds_of_the_added_P": "O at 1.56, O at 1.60, O at 1.66, O at 1.72, O at 1.75 Å", "unpaired_electrons_tried_in_either_method": [0], "starts": {"HSE06": 1, "r²SCAN": 7}, "largest_force_ev_per_angstrom": 0.029, "relaxed_positions_of_atoms_that_moved_over_0.15_angstrom": {"O24": [2.93, 5.43, 5.53], "O58": [5.58, 6.71, 6.07], "O61": [3.48, 7.22, 7.51], "O74": [3.73, 7.55, 5.0], "Zr95": [4.36, 9.22, 9.15]}}, {"charge": "+1", "unpaired_electrons": 1, "carriers": "some trapped elsewhere in the film", "formation_energy_in_r2scan_ev": 2.33, "correction_included_in_hse06_ev": 0.18, "bonds_of_the_added_P": "O at 1.56, O at 1.59, O at 1.63, O at 1.72, O at 1.76 Å", "atoms_with_most_spin": [{"atom": "Zr96", "spin": 0.32, "from_the_added_atom_angstrom": 3.4, "bonds": "O at 2.01, O at 2.01, O at 2.03, O at 2.09, O at 2.16 Å"}, {"atom": "Zr91", "spin": 0.32, "from_the_added_atom_angstrom": 3.0, "bonds": "O at 2.02, O at 2.10, O at 2.15, O at 2.16, O at 2.23, O at 2.26 Å"}], "other_minima": [{"uncorrected_energy_over_this_in_hse06_ev": 1.01, "unpaired_electrons": 1, "carriers": "on or beside the defect"}], "unpaired_electrons_tried_in_either_method": [1], "starts": {"HSE06": 3, "r²SCAN": 14}, "largest_force_ev_per_angstrom": 0.044, "relaxed_positions_of_atoms_that_moved_over_0.15_angstrom": {"O24": [2.92, 5.4, 5.52], "O58": [5.52, 6.56, 6.1], "O61": [3.45, 7.18, 7.54], "O74": [3.71, 7.55, 5.07], "Zr91": [5.72, 7.41, 4.13], "Zr92": [5.77, 9.2, 1.26], "Zr95": [4.38, 9.23, 9.19]}}, {"charge": "0", "unpaired_electrons": 0, "carriers": "on or beside the defect", "lowest_of_the_charges_tried_at_fermi_levels": "above 3.75 eV and below 4.15 eV", "formation_energy_in_r2scan_ev": 4.77, "bonds_of_the_added_P": "O at 1.58, O at 1.59, O at 1.66, Zr at 3.26 Å", "other_minima": [{"uncorrected_energy_over_this_in_hse06_ev": 0.12, "unpaired_electrons": 0}], "unpaired_electrons_tried_in_either_method": [0, 2], "starts": {"HSE06": 2, "r²SCAN": 34}, "largest_force_ev_per_angstrom": 0.031, "relaxed_positions_of_atoms_that_moved_over_0.15_angstrom": {"Al3": [5.62, 10.85, 6.77], "Al11": [6.24, 4.63, 7.73], "Al18": [8.74, 4.29, 6.33], "O20": [9.36, 1.76, 7.96], "O24": [2.97, 5.49, 5.63], "O33": [7.44, 3.37, 7.25], "O45": [4.57, 4.75, 7.04], "O50": [6.42, 0.91, 7.92], "O58": [7.38, 5.59, 6.5], "O61": [3.49, 7.09, 7.62], "O64": [3.06, 1.8, 10.2], "O66": [2.52, 8.77, 9.71], "O68": [7.74, 7.11, 4.2], "O73": [7.92, 8.06, 8.87], "O74": [3.62, 7.96, 4.45], "O76": [6.29, 6.17, 8.68], "O79": [5.68, 9.09, 7.3], "O83": [3.85, 10.82, 8.16], "Zr91": [5.46, 7.45, 3.98], "Zr95": [4.44, 9.05, 9.06], "Zr96": [7.04, 7.45, 7.2], "Zr107": [8.72, 0.76, 6.22], "P110": [4.11, 6.23, 6.46]}}, {"charge": "−1", "unpaired_electrons": 1, "carriers": "on or beside the defect", "lowest_of_the_charges_tried_at_fermi_levels": "above 4.15 eV", "formation_energy_in_r2scan_ev": 8.04, "correction_included_in_hse06_ev": 0.02, "bonds_of_the_added_P": "O at 1.56, O at 1.59, O at 1.66, Zr at 2.91, Zr at 3.27 Å", "shortest_new_or_shortened_unbridged_contacts_between_the_films_cations": ["Zr91–Zr96 at 3.31 Å"], "atoms_with_most_spin": [{"atom": "Zr91", "spin": 0.4, "from_the_added_atom_angstrom": 2.9, "bonds": "O at 1.98, O at 2.04, O at 2.13, O at 2.24, O at 2.39, P at 2.91, Zr at 3.31 Å"}, {"atom": "Zr96", "spin": 0.31, "from_the_added_atom_angstrom": 3.3, "bonds": "O at 2.00, O at 2.03, O at 2.05, O at 2.12, O at 2.21, P at 3.27, Zr at 3.31 Å"}], "unpaired_electrons_tried_in_either_method": [1], "starts": {"HSE06": 1, "r²SCAN": 39}, "largest_force_ev_per_angstrom": 0.026, "relaxed_positions_of_atoms_that_moved_over_0.15_angstrom": {"Al3": [5.65, 10.88, 6.79], "Al11": [6.21, 4.66, 7.73], "Al18": [8.72, 4.31, 6.32], "O24": [2.93, 5.44, 5.61], "O33": [7.42, 3.4, 7.26], "O45": [4.55, 4.73, 7.02], "O50": [6.32, 0.96, 7.98], "O58": [7.35, 5.6, 6.46], "O61": [3.45, 7.05, 7.59], "O66": [2.51, 8.73, 9.73], "O73": [7.91, 8.09, 8.86], "O74": [3.59, 7.95, 4.45], "O76": [6.26, 6.2, 8.65], "O79": [5.64, 9.2, 7.45], "Zr91": [5.48, 7.41, 4.18], "Zr92": [5.8, 9.17, 1.3], "Zr95": [4.45, 9.15, 9.16], "Zr96": [6.99, 7.48, 7.13], "P110": [4.07, 6.2, 6.43]}}]}